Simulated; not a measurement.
{"formula": "La3Ni2Pt7", "space_group": "R-3m", "property": "orbital make-up of the electronic states", "method": {"name": "r²SCAN, with Löwdin's projections of the states", "program": "our DFT code", "known_error": "In our tests on 61 crystals, our DFT code and VASP agreed within 0.05 eV on a centre and 1 point on a share nine times in ten, but another choice of orbitals often changes a share by 10 to 60% of itself, and typically moves a centre by 0.1 eV, or by 0.3 for an early metal's d and 0.7 for a metal's p."}, "notes": ["Our DFT code projects the states on free atoms' orbitals, made orthogonal by Löwdin's method, and our own script averages over energy, so counts and shares are approximate.", "A shell's centre is the mean energy of the middle 80% of its filled states, over all its element's atoms, and its marks are the means around their 10% and 90% points. Its count includes its share of the bonds, so a formally empty shell has one too.", "Energies are from the Fermi level, and states are counted down to −12 eV, or −17 for La 5d. A shell may have gaps between its marks, so its centre is a mean and needn't be a level. Weight in a distant band can pull a mark far out, and the centre too.", "Densities of states are of both spins, and are converged to about 5%, except beside narrow peaks and in dips. Those at the Fermi level are averaged over about 0.1 eV, so beside a steep edge they take in its tail.", "The rest of the states lies in shells that aren't named, such as most elements' outer s, or in no orbital, as between the atoms. Most metals' empty p shells aren't projected on, so their neighbours' counts and shares take in part of that weight.", "The d shell of La is wide enough to take in part of the neighbours' states, so its weight in the filled states and at the Fermi level can be too high.", "The f shell of La is empty in the free atom, so its count is mixed in from other states, and its weight in the filled states and at the Fermi level depends much on the projection.", "These states are calculated without spin–orbit coupling, which would split Pt 5d.", "The remaining notes are on the crystal's structure and ground state.", "r²SCAN can give a metal moments that are too large, or that the real one lacks, and can choose the wrong order."], "caution": "The crystal's structure or ground state is in some doubt; see the notes after the results.", "structure": {"cell": {"a": 5.446, "c": 25.883}, "sites": [["La", "3a", 0, 0, 0], ["La", "6c", 0, 0, 0.1388], ["Ni", "6c", 0, 0, 0.333], ["Pt", "3b", 0, 0, 0.5], ["Pt", "18h", 0.1656, 0.8344, 0.2551]], "relaxed_in": "r²SCAN", "starting_structure": "a calculated one from the Alexandria database"}, "values": {"filled_shells": {"La 5d": {"electrons_per_atom": 2.1, "centre_eV": -3.33, "lower_mark_eV": -6.0, "upper_mark_eV": -0.6}, "La 4f": {"electrons_per_atom": 0.2, "centre_eV": -2.45, "lower_mark_eV": -4.9, "upper_mark_eV": -0.4}, "Ni 3d": {"electrons_per_atom": 8.8, "centre_eV": -1.75, "lower_mark_eV": -4.0, "upper_mark_eV": -0.7}, "Pt 5d": {"electrons_per_atom": 8.9, "centre_eV": -3.6, "lower_mark_eV": -5.5, "upper_mark_eV": -1.4}}, "states_at_the_fermi_level_per_eV_per_atom": 0.55, "mean_states_per_eV_per_atom_in_ranges_from_the_fermi_level": {"−1.5 to 0 eV": 1.01, "−0.3 to 0 eV": 0.59, "0 to 0.3 eV": 0.7, "0 to 1.5 eV": 0.65}, "shares_at_the_fermi_level_percent": {"Pt 5d": 29, "La 5d": 24, "Ni 3d": 17, "La 4f": 3, "the rest": 26}, "states_at_the_fermi_level_per_eV_per_atom_of_its_element": {"La 5d": 0.54, "La 4f": 0.07, "Ni 3d": 0.55, "Pt 5d": 0.27}}, "ground_state": {"method": "r²SCAN", "program": "our DFT code", "energy_above_hull_meV_per_atom": 18, "magnetic_order": "ferromagnetic", "kind_of_order_is_decided_in_this_method": false}, "notes_on_the_results": {"notes": ["Within 1.5 eV of the Fermi level the density of states, per eV and atom and averaged over about 0.1 eV, is highest (1.48) at −1.35 eV. Within 1.5 eV of the Fermi level it is lowest (0.37) at +0.45 eV.", "The remaining notes are on the crystal's structure and ground state.", "The magnetic order is undecided, since the lowest states are too close to rank with confidence."]}, "run_times": {"this_property": ["Our DFT code, r²SCAN single point with density of states (12 atoms, 8×8×8 k-mesh, 14×14×14 k-mesh for the density of states, spin-polarised): 1.8 min on 16 vCPUs (AMD EPYC)."]}}